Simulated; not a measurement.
{"formula": "YNbO4", "space_group": "C2/c", "property": "quasiparticle band gap", "method": {"name": "G₀W₀ from r²SCAN, without phonons or spin–orbit coupling, but for the values that name the coupling", "program": "dft", "known_error": "In our tests on 47 oxides of early transition metals, G₀W₀ from r²SCAN was nearly always too wide: by 0.3 eV on average against ten band gaps, and by 1.2 against 37 edges of absorption. With Ti, V or Cr that is probably partly because our basis is incomplete."}, "notes": ["For the gap with spin–orbit coupling, each band edge is moved as the coupling moves it in r²SCAN.", "Excitons absorb light below this gap: by some tens of meV in a covalent semiconductor, by up to several tenths of an eV in an oxide, and by 1 to 4 eV where molecular ions or separate groups, such as NO₂⁻ or VO₄³⁻, hold them.", "The DFT code gives the quasiparticle levels, and our own scripts extrapolate them in plane waves and k-points and interpolate them onto a denser mesh of k-points.", "Coordinates of k are in the reciprocal axes of the conventional cell."], "caution": "Some of these results are doubtful; see the notes after them.", "values": {"band_gap_eV": 5.76, "gap_type": "indirect", "valence_top_at": "Γ", "conduction_bottom_at": "zone-boundary point k = (0, 1, 0)", "least_direct_gap_eV": 5.89, "least_direct_gap_at": "zone-boundary point k = (0, 1, 0)", "numerical_error_eV": 0.08, "quasiparticle_weight_at_valence_top": 0.77, "quasiparticle_weight_at_conduction_bottom": 0.81, "gap_between_the_same_states_in_r²SCAN_eV": 4.17, "gap_between_the_same_states_with_bare_exchange_eV": 14.8, "band_gap_with_spin_orbit_eV": 5.76, "least_direct_gap_with_spin_orbit_eV": 5.89}, "measured": ["Measured: band gap 4.4 eV (transmittance).", "Measured: band gap 4.55 eV (monoclinic fergusonite, powder, UV-vis diffuse reflectance).", "Measured: band gap 4.1 eV.", "Measured: band gap 4.1 eV (powder, absorption edge and luminescence excitation).", "Measured: optical gap 4.3 eV (luminescence excitation spectrum)."], "structure": {"cell": {"a": 7.084, "b": 10.985, "c": 5.093, "beta": 131.81}, "sites": [["Y", "4e", 0, 0.1285, 0.25], ["Nb", "4e", 0, 0.6081, 0.25], ["O", "8f", 0.1604, 0.2896, 0.6617], ["O", "8f", 0.2469, 0.4675, 0.2017]], "relaxed_in": "r²SCAN", "starting_structure": "a measured one from the Crystallography Open Database"}, "ground_state": {"method": "r²SCAN", "program": "dft", "energy_above_hull_meV_per_atom": 0, "band_gap_eV": 4.14, "magnetic_order": "none"}, "notes_on_the_results": {"notes": ["In r²SCAN the conduction-band bottom is at a point near k = (0.11, 0.01, 0.38), where G₀W₀'s band is too near its own bottom to tell which is lower.", "On 32 k-points, with the screening and the empty bands cut off at 100 eV, G₀W₀'s gap is an unconverged 5.47 eV. Extrapolating the mesh, from 16 and 32 points, changes that by 0.00 eV. Extrapolating the basis, by runs with harder PAW files and cutoffs of up to 260 eV on a coarser mesh, and by a remainder that is fitted to higher cutoffs in small cells, changes it by +0.29 eV. The numerical error is about ±0.08 eV, mostly from the basis.", "Spin–orbit coupling changes r²SCAN's gap by under 0.02 eV."]}, "run_times": {"this_property": ["G₀W₀@r²SCAN quasiparticle energies with their ground state, 5 runs (12 atoms): from 24 s (6 k-points, 383 bands, 100 eV screening cutoff) to 7.6 min (32 k-points, 383 bands, 100 eV screening cutoff) on 4 vCPUs (AMD EPYC), summing to 14 min.", "G₀W₀@r²SCAN quasiparticle energies with their ground state (12 atoms, 6 k-points, 1,454 bands, 260 eV screening cutoff): 5.8 min on 16 vCPUs (AMD EPYC).", "r²SCAN single point with band energies, 2 runs (12 atoms, 75 k-points): 4 s (bands at 2 k-points) and 5 s (bands at 14 k-points) on 4 vCPUs (AMD EPYC).", "r²SCAN+SOC single point with band energies (12 atoms, 75 k-points, with a search for the band edges): 96 s on 16 vCPUs (AMD EPYC).", "Together these used 2.9 vCPU-hours."]}}